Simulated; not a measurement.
{"formula": "Ca2Au2Ga", "space_group": "C2/m", "property": "plasma frequency and Fermi velocity", "method": {"name": "r²SCAN", "program": "The DFT code and BoltzTraP2 26.3.1", "known_error": "In our tests on 28 metals, its plasma frequencies missed the measured ones by 13% in the median and were mostly too high, most of all in the magnets Fe and FeSn, at 1.7 and 2.6 times the measured."}, "notes": ["BoltzTraP2 interpolated the bands from 1876 irreducible k-points. The sums over the Fermi surface are at 300 K, without spin–orbit coupling. The plasma frequency is Drude's, unscreened. All electrons are taken to have one mean free path λ, which isn't calculated. Correlations that make electrons heavier are left out."], "values": {"plasma_frequency_eV": 3.36, "rms_fermi_velocity_1e5_m_per_s": 4.04, "resistivity_times_mean_free_path_1e-16_ohm_m2": 19.4, "lowest_plasma_frequency_eV": 2.55, "highest_plasma_frequency_eV": 4.02, "resistivity_times_mean_free_path_along_best_axis_1e-16_ohm_m2": 14.2, "resistivity_times_mean_free_path_along_worst_axis_1e-16_ohm_m2": 29.3}, "structure": {"cell": {"a": 10.92, "b": 4.429, "c": 10.853, "beta": 117.61}, "sites": [["Ca", "4i", 0.005, 0, 0.3354], ["Ca", "4i", 0.1902, 0, 0.1092], ["Au", "4i", 0.3503, 0, 0.4312], ["Au", "4i", 0.4802, 0, 0.1199], ["Ga", "4i", 0.2823, 0, 0.646]], "relaxed_in": "r²SCAN", "starting_structure": "a calculated one from the Alexandria database"}, "ground_state": {"method": "r²SCAN", "program": "dft", "energy_above_hull_meV_per_atom": 49, "magnetic_order": "none"}, "notes_on_the_results": {"notes": ["The plasma frequency is 4.02 eV along b, 3.35 at 8° from the normal to the ab plane and 2.55 at 8° from a, with a root mean square of 3.36. On their own k-mesh, these sums have 0.62 states per eV and atom at the Fermi level.", "The resistivity times λ is 14.2 × 10⁻¹⁶ Ω m² along b, 20.0 at 14° from the normal to the ab plane and 29.3 at 14° from a, with a harmonic mean of 19.4."]}, "run_times": {"this_property": ["r²SCAN single point with band energies, 8 runs (10 atoms, 240 k-points): from 15 s (bands at 112 k-points) to 34 s (bands at 938 k-points) on 16 vCPUs (AMD EPYC), summing to 3.5 min.", "BoltzTraP2, band interpolation and Boltzmann transport, 4 runs (10 atoms, 7 bands): from 3 s (112 irreducible k-points) to 18 s (1,876 irreducible k-points) on 4 vCPUs (Intel Xeon), summing to 30 s.", "Together these used 58 vCPU-minutes."]}}